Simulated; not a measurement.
{"formula": "Cs3ScSb2Te6", "space_group": "C2/m", "property": "Mössbauer parameters", "of": {"nucleus": "121Sb"}, "method": {"name": "r²SCAN+rVV10", "program": "dft", "known_error": "In our tests its isomer shifts missed 16 measured ones by 0.5 mm/s on average, and its quadrupole couplings missed 83 measured ones of various elements, three of them Sb's, by 10% in the median."}, "notes": ["The parameters are for atoms at rest. Velocities are for the γ ray of 37.13 keV. The coupling is eQVzz, for the ground level's tabulated quadrupole moment Q of −543 mb (Stone, IAEA, INDC(NDS)-0833, 2021).", "The isomer shift is against InSb, from the density at the nucleus by a straight line that is fitted to the measured shifts of 16 sites. In our tests that line put InSb itself at +0.47 mm/s, and not at zero. How well it ranks similar crystals hasn't been tested.", "Spin–orbit coupling is left out, which can move the gradients at and beside Sb and Te. In our tests it moved some heavy elements' by next to nothing, and Bi's in Bi₂Se₃ by over half.", "The remaining notes are on the crystal's structure and ground state.", "The gap in r²SCAN+rVV10 is typically 20 to 30% too narrow, by our tests.", "With spin–orbit coupling a gap in r²SCAN+rVV10 is usually too narrow, so it needn't be nearer the real one than the gap without."], "structure": {"cell": {"a": 7.71, "b": 13.347, "c": 9.178, "beta": 106.24}, "sites": [["Cs", "2a", 0, 0, 0], ["Cs", "4g", 0, 0.3288, 0], ["Sc", "2d", 0, 0.5, 0.5], ["Sb", "4h", 0, 0.1662, 0.5], ["Te", "4i", 0.2403, 0, 0.6872], ["Te", "8j", 0.2226, 0.3389, 0.6852]], "relaxed_in": "r²SCAN+rVV10", "starting_structure": "a calculated one from the Alexandria database"}, "values": {"sites": {"Sb": {"isomer_shift_mm_per_s": -7.05, "quadrupole_coupling_mm_per_s": 0.35, "Vzz_1e21_V_per_m2": -0.8, "asymmetry": 0.04, "Vzz_axis": "at 55° to its shortest bond (to Te)"}}}, "ground_state": {"method": "r²SCAN+rVV10", "program": "dft", "energy_above_hull_meV_per_atom": 11, "magnetic_order": "none"}, "notes_on_the_results": {"notes": ["By Löwdin's projections, Sb's valence shell holds 1.95 s and 2.60 p electrons, of which the p orbital along the axis of Vzz holds 0.88 electrons, and the two across it 0.86 each on average. These counts move charge from anions to cations, so they compare only between sites with like neighbours, and to about 0.03 electron. In our tests an imbalance of under 0.2 electron followed the gradient poorly. In a few test crystals an s electron was worth about −19 mm/s of shift, and a p electron +1."]}, "run_times": {"this_property": ["r²SCAN+rVV10 single point with electric field gradients (12 atoms, 100 k-points): 13 s on 16 vCPUs (Intel Xeon).", "r²SCAN+rVV10 single point (12 atoms, 100 k-points): 27 s on 16 vCPUs (Intel Xeon).", "Together these used 11 vCPU-minutes."]}}